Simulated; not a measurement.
{"formula": "K8Sb2Te", "space_group": "Immm", "property": "Bader charges", "method": {"name": "r²SCAN+rVV10, with Bader's analysis of the density", "program": "our DFT code", "known_error": "In our tests on over 100 crystals, our DFT code's and VASP's mean charges of an element differed by 0.01 e in the median, and by about 0.3 e at most, in perchlorates, where our DFT code's match a calculation with all the electrons."}, "notes": ["A Bader charge is not an oxidation state: in a salt it's usually smaller, and in an alloy it also counts how the atoms share the space.", "Our own script averages the atoms' charges, and gives any maximum of the density on a bond between two like atoms of a non-metal or metalloid to those atoms.", "The values leave out spin–orbit coupling.", "The remaining notes are on the crystal's structure and ground state.", "Without spin–orbit coupling, a narrow gap in r²SCAN+rVV10 of a compound of Sb, Te, Hg or Tl can be too wide as well as too narrow."], "values": {"mean_charges_e": {"K": 0.72, "Sb": -2.09, "Te": -1.58}, "mean_basin_volumes_Å3": {"K": 25.5, "Sb": 74.3, "Te": 72.3}}, "structure": {"cell": {"a": 5.873, "b": 8.299, "c": 17.674}, "sites": [["K", "4g", 0, 0.2794, 0], ["K", "4i", 0, 0, 0.1819], ["K", "8l", 0, 0.2346, 0.3466], ["Sb", "4j", 0.5, 0, 0.3204], ["Te", "2b", 0, 0.5, 0.5]], "relaxed_in": "r²SCAN+rVV10", "starting_structure": "a calculated one from the Alexandria database"}, "ground_state": {"method": "r²SCAN+rVV10", "program": "our DFT code", "energy_above_hull_meV_per_atom": 2, "magnetic_order": "none"}, "run_times": {"this_property": ["Our DFT code, r²SCAN+rVV10 single point with Bader charges (11 atoms, 120 k-points): 49 s on 4 vCPUs (Intel Xeon)."]}}